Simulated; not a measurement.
{"formula": "W4BeB3", "space_group": "Pmm2", "property": "orbital make-up of the electronic states", "method": {"name": "r²SCAN, with Löwdin's projections of the states", "program": "our DFT code", "known_error": "In our tests on 61 crystals, our DFT code and VASP agreed within 0.05 eV on a centre and 1 point on a share nine times in ten, but another choice of orbitals often changes a share by 10 to 60% of itself, and typically moves a centre by 0.1 eV, or by 0.3 for an early metal's d and 0.7 for a metal's p."}, "notes": ["Our DFT code projects the states on free atoms' orbitals, made orthogonal by Löwdin's method, and our own script averages over energy, so counts and shares are approximate.", "A shell's centre is the mean energy of the middle 80% of its filled states, over all its element's atoms, and its marks are the means around their 10% and 90% points. Its count includes its share of the bonds, so a formally empty shell has one too.", "Energies are from the Fermi level, and states are counted down to −17 eV. A shell may have gaps between its marks, so its centre is a mean and needn't be a level. Weight in a distant band can pull a mark far out, and the centre too.", "Densities of states are of both spins, and are converged to about 5%, except beside narrow peaks and in dips. Those at the Fermi level are averaged over about 0.1 eV, so beside a steep edge they take in its tail.", "The rest of the states lies in shells that aren't named, such as most elements' outer s, or in no orbital, as between the atoms. Most metals' empty p shells aren't projected on, so their neighbours' counts and shares take in part of that weight.", "These states are calculated without spin–orbit coupling, which would split W 5d."], "values": {"filled_shells": {"W 5d": {"electrons_per_atom": 4.9, "centre_eV": -4.06, "lower_mark_eV": -7.9, "upper_mark_eV": -1.0}, "B 2p": {"electrons_per_atom": 2.6, "centre_eV": -5.75, "lower_mark_eV": -9.7, "upper_mark_eV": -3.0}}, "states_at_the_fermi_level_per_eV_per_atom": 0.36, "mean_states_per_eV_per_atom_in_ranges_from_the_fermi_level": {"−1.5 to 0 eV": 0.27, "−0.3 to 0 eV": 0.35, "0 to 0.3 eV": 0.36, "0 to 1.5 eV": 0.39}, "shares_at_the_fermi_level_percent": {"W 5d": 85, "B 2p": 10, "the rest": 5}, "states_at_the_fermi_level_per_eV_per_atom_of_its_element": {"W 5d": 0.6, "B 2p": 0.094}}, "structure": {"cell": {"a": 3.131, "b": 3.173, "c": 8.507}, "sites": [["W", "1a", 0, 0, 0], ["W", "1b", 0, 0.5, 0.4944], ["W", "1c", 0.5, 0, 0.2868], ["W", "1d", 0.5, 0.5, 0.7933], ["Be", "1a", 0, 0, 0.7078], ["B", "1b", 0, 0.5, 0.2042], ["B", "1c", 0.5, 0, 0.5775], ["B", "1d", 0.5, 0.5, 0.0819]], "relaxed_in": "r²SCAN", "starting_structure": "a calculated one from the Alexandria database"}, "ground_state": {"method": "r²SCAN", "program": "our DFT code", "energy_above_hull_meV_per_atom": 9, "magnetic_order": "none"}, "notes_on_the_results": {"notes": ["Within 1.5 eV of the Fermi level the density of states, per eV and atom and averaged over about 0.1 eV, is highest (0.47) at the upper end of that range. Within 1.5 eV of the Fermi level it is lowest (0.13) at the lower end of that range."]}, "run_times": {"this_property": ["Our DFT code, r²SCAN single point with density of states (8 atoms, 484 k-points, 3,528-point k-mesh for the density of states): 16 s on 16 vCPUs (AMD EPYC)."]}}